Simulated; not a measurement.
{"formula": "LaCeOs2As2O2", "space_group": "P4mm", "property": "magnetic ground state among collinear orders", "method": {"name": "r²SCAN", "program": "dft", "known_error": "On compounds of Ce, Yb and the actinides in our tests, it told rightly whether a magnet has a net moment or is an antiferromagnet in 29 of 41, and gave moments to 30 of 43 that have no magnetic order. Its competing phases and elements may have used any of our builds. Put on one zero, their energies agreed within 0.13 meV per atom in nine of ten, but about one magnetic run in fifty ended in another state."}, "notes": ["The moments are spins alone, and a site's is that within a sphere whose radius is about 0.4 of its atom's shortest bond.", "The values with spin–orbit coupling rest on a further run, with no atom moved and the spins started along c. All the others leave it out. A small change in Ce's spin doesn't show that the coupling matters little.", "r²SCAN leaves the 4f electron of trivalent Ce at the Fermi level, which can make an insulator a metal. A partly filled 4f shell has several states in r²SCAN, and a calculation can end in one that is up to 0.1 eV per atom above the lowest.", "r²SCAN can give a metal moments that are too large, or that the real one lacks, and can choose the wrong order.", "The moment on Ce is the spin alone, without the orbital moment, which opposes the spin and is usually larger."], "caution": "Some of these results are doubtful; see the notes after them.", "values": {"magnetic_order": "antiferromagnetic", "kind_of_order_is_decided_in_this_method": false, "net_moment_μB_per_formula_unit": 0.0, "site_moments_μB": {"Ce": [0.73, -0.73]}, "with_spin_orbit": {"sizes_of_spin_moments_μB": {"Ce": 0.72}}, "without_it_on_the_same_k_points": {"sizes_of_spin_moments_μB": {"Ce": 0.73}}, "list_of_orders": [{"order": "the ground state's order (spins opposed in half of the Ce–Ce pairs at 4.12 Å and none at 8.30 Å)", "energy_meV_per_magnetic_atom": -41}, {"order": "spins opposed in half of the Ce–Ce pairs at 4.12 Å and all at 8.30 Å", "energy_meV_per_magnetic_atom": -2.3}, {"order": "parallel spins", "energy_meV_per_magnetic_atom": 0}, {"order": "spins opposed in none of the Ce–Ce pairs at 4.12 Å and all at 8.30 Å", "energy_meV_per_magnetic_atom": 1.4}, {"order": "spins opposed in all of the Ce–Ce pairs at 4.12 Å and all at 8.30 Å", "energy_meV_per_magnetic_atom": 11.8}]}, "structure": {"cell": {"a": 4.113, "c": 8.386}, "sites": [["La", "1a", 0, 0, 0], ["Ce", "1b", 0.5, 0.5, 0.284], ["Os", "2c", 0.5, 0, 0.6398], ["As", "1a", 0, 0, 0.484], ["As", "1b", 0.5, 0.5, 0.7967], ["O", "2c", 0.5, 0, 0.1483]], "relaxed_in": "r²SCAN", "starting_structure": "a calculated one from the Open Quantum Materials Database"}, "ground_state": {"method": "r²SCAN", "program": "dft", "energy_above_hull_meV_per_atom": 57}, "notes_on_the_results": {"notes": ["By their coarse meshes of k-points, the list's energies can be several meV off.", "The magnetic order is undecided, since the lowest states are too close to rank with confidence. One of them has a net moment of 0.9 μB per formula unit, and the values are for another. Spins are opposed in half of the Ce–Ce pairs at 4.11 Å and in all at 5.82 Å. The spins form alternating (100) layers, 4.1 Å apart.", "This is the lowest state found from seven collinear starts. The list's distances and energies, per Ce, are from rougher runs with fewer k-points, on the structure relaxed from parallel spins. With the two compared states relaxed and with the full k-points, this state lies 0.7 meV per Ce below parallel spins. The list leaves out further states, from +32 up.", "The list's differences are far larger than the final runs', so its states probably have other fillings of the orbitals, and those differences aren't couplings of the spins."]}}